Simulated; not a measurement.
{"formula": "Hg3Se2S", "space_group": "Cc", "property": "surface energy and work function", "of": {"face": "(0 0 1)", "terminations": ["half a plane of Se2S, with 2 Hg at 0.84 Å beneath it as cut", "half a plane of Se2S, with Hg at 2.55 Å beneath it as cut"]}, "method": {"name": "r²SCAN+rVV10 on a slab", "program": "dft"}, "notes": ["The cut leaves half of one plane on each side, and a face that ends in a whole plane can have very different values.", "The cut breaks 8.4 Hg–Se (2.65 to 2.67 Å) and 4.2 Hg–S (2.55 to 2.56 Å) bonds per nm², for the two new faces together.", "The slab's two sides differ, so its energy and stress are their means, and any pair of numbers is in the order of the terminations.", "The slab is bare and stoichiometric. A learned potential (PET-OMat) chose its cut and starting positions, from which r²SCAN+rVV10 relaxed it, with its middle held.", "The values leave out spin–orbit coupling."], "caution": "Some of these results are doubtful; see the notes after them.", "values": {"mean_surface_energy_J_per_m2": null, "work_function_eV": null}, "structure": {"cell": {"a": 7.42, "b": 12.857, "c": 7.419, "beta": 109.44}, "sites": [["Hg", "4a", 0, 0.0778, 0], ["Hg", "4a", 0.0017, 0.2431, 0.5148], ["Hg", "4a", 0.0131, 0.4165, 0.0179], ["Se", "4a", 0.3795, 0.0848, 0.1369], ["Se", "4a", 0.3805, 0.2529, 0.6354], ["S", "4a", 0.3791, 0.4192, 0.1351]], "relaxed_in": "r²SCAN+rVV10", "starting_structure": "a calculated one from the Alexandria database", "slab": {"atoms": 48, "thickness_A": 14.0, "surface_cell": {"a": 7.42, "b": 12.86, "gamma": 90.0}}}, "ground_state": {"method": "r²SCAN+rVV10", "program": "dft", "energy_above_hull_meV_per_atom": 32, "magnetic_order": "none"}, "notes_on_the_results": {"notes": ["More than 3.5 Å below the face, neighbouring atoms move 0.7 Å against each other as the slab relaxes, so it may no longer be a piece of this crystal. So its figures are unreliable, and none is given as a value.", "The remaining notes are on the crystal's structure and ground state.", "The ground state's bands, in r²SCAN+rVV10, touch or overlap only slightly, and that functional can close a real gap."], "on_the_method": {"known_error": "None applies, since it gives no value."}}, "run_times": {"this_property": ["The learned potential PET-OMat, first guess at the structure, which DFT may not use (12 atoms): 6 s on 4 vCPUs (AMD EPYC).", "The learned potential PET-OMat, screening and relaxations of candidate slabs, 3 runs (at most 112 atoms): from 70 s (1 face) to 4.0 min (15 faces) on 16 vCPUs, summing to 6.7 min.", "r²SCAN+rVV10 relaxation in a fixed cell (24 atoms, 25 k-points, cell with vacuum, 7 steps): 12 min on 4 vCPUs (Intel Xeon Platinum 8375C).", "r²SCAN+rVV10 single point, 3 runs: from 46 s (12 atoms, 704 k-points) to 1.9 min (24 atoms, 64 k-points, cell with vacuum) on 16 vCPUs (AMD EPYC), summing to 4.0 min.", "r²SCAN+rVV10 relaxation in a fixed cell, 4 runs (cell with vacuum): from 85 s (24 atoms, 25 k-points, 7 steps) to 18 min (48 atoms, 15 k-points, 33 steps) on 16 vCPUs (AMD EPYC), summing to 22 min.", "r²SCAN+rVV10 single point, 6 runs: from 48 s (12 atoms, 640 k-points) to 3.0 min (48 atoms, 40 k-points, cell with vacuum) on 16 vCPUs, summing to 10 min.", "r²SCAN+rVV10 single point with band energies, 2 runs (24 atoms, 64 k-points, bands at 20 k-points, cell with vacuum): 1.8 to 1.9 min each on 16 vCPUs.", "Together these used 13 vCPU-hours.", "These runs were for 5 cuts of its faces together."]}}